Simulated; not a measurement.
{"formula": "Y4Al2O9", "space_group": "P2_1/c", "property": "phonon spectrum", "method": {"name": "harmonic phonons by finite displacements in r²SCAN", "program": "The DFT code for the forces and phonopy 4.13 for the interpolation, with our own scripts for the force constants and sums", "known_error": "In our tests of r²SCAN on insulators without moments, the highest optical frequency at Γ, without any longitudinal shift, was typically 1.3% from the measured one (91 crystals) and the entropy at 298 K 1.2% (62), with nine in ten within about 6 and 4%, but one soft polar mode was 30% too low."}, "notes": ["The force constants are from frozen waves at 8 distinct wavevectors, on a superlattice that is at least 14 Å across.", "The LO–TO splitting is from Born charges and ε∞ found by perturbation theory with r²SCAN.", "The optical frequencies at Γ are without the shift of the longitudinal modes.", "The sums over the modes are given whether or not the crystal survives to each temperature, and leave out anharmonicity and thermal expansion.", "An instability between the calculated wavevectors could be missed, as could a weak one to a uniform strain.", "The Debye temperature is that of a Debye spectrum with the same mean frequency, and can lie far from the usual one, which rests on the sound waves.", "The dispersion's lines are in the reciprocal axes of the conventional cell, and run from Γ up to the wave that doubles the primitive cell. A point with * is interpolated, which is least sure for the lowest branches, and can make a real mode imaginary. At ζ = 0 the longitudinal modes have their shift for that direction. Only the lowest and the highest modes are listed, and … stands for the rest.", "Wavevectors q are in the reciprocal axes of the conventional cell.", "The remaining notes are on the crystal's structure and ground state.", "The gap in r²SCAN is typically 20 to 30% too narrow, by our tests."], "structure": {"cell": {"a": 7.347, "b": 10.415, "c": 11.135, "beta": 108.35}, "sites": [["Y", "4e", 0.0852, 0.117, 0.4117], ["Y", "4e", 0.2321, 0.6118, 0.7131], ["Y", "4e", 0.2764, 0.0941, 0.8051], ["Y", "4e", 0.4092, 0.6326, 0.0587], ["Al", "4e", 0.0883, 0.6801, 0.3842], ["Al", "4e", 0.4551, 0.1748, 0.1243], ["O", "4e", 0.0258, 0.5244, 0.3293], ["O", "4e", 0.0332, 0.2286, 0.7477], ["O", "4e", 0.1134, 0.7366, 0.5366], ["O", "4e", 0.1891, 0.0033, 0.6064], ["O", "4e", 0.3185, 0.7228, 0.3824], ["O", "4e", 0.3218, 0.2366, 0.9779], ["O", "4e", 0.3334, 0.0002, 0.3911], ["O", "4e", 0.4329, 0.0104, 0.1414], ["O", "4e", 0.4759, 0.2418, 0.7659]], "relaxed_in": "r²SCAN", "starting_structure": "a calculated one from the Materials Project"}, "values": {"has_imaginary_modes": false, "highest_frequency_cm-1": 926, "optical_frequencies_at_gamma_cm-1": [87, 89, 95, 97, 99, 105, 108, 110, 114, 115, 117, 119, 122, 125, 127, 128, 131, 132, 133, 135, 139, 140, 145, 148, 153, 158, 160, 164, 164, 166, 171, 171, 173, 173, 176, 179, 179, 183, 184, 189, 192, 194, 199, 203, 204, 213, 215, 221, 222, 224, 226, 226, 230, 234, 234, 235, 237, 239, 239, 246, 258, 260, 260, 261, 264, 268, 269, 275, 276, 277, 278, 282, 290, 293, 295, 300, 302, 307, 309, 312, 313, 318, 320, 323, 324, 326, 332, 337, 340, 341, 345, 345, 349, 352, 358, 360, 364, 365, 367, 369, 370, 370, 375, 379, 380, 384, 390, 394, 396, 401, 406, 408, 408, 411, 417, 421, 421, 422, 424, 428, 432, 437, 442, 449, 452, 454, 458, 462, 465, 480, 483, 485, 491, 492, 500, 503, 507, 523, 526, 526, 536, 542, 548, 552, 575, 578, 579, 581, 583, 700, 705, 709, 710, 737, 740, 745, 757, 763, 766, 770, 775, 781, 783, 787, 800, 807, 811, 821, 826, 829, 855, 856, 882, 909, 909, 910, 910], "highest_longitudinal_frequency_at_gamma_cm-1": 926, "frequencies_at_zone_boundary_cm-1": {"q = (0, 0, 1/2)": [58, 58, 60, 60, 81, 81, 104, 104, 106, 106, 112, 112, 117, 117, 122, 122, 122, 122, 126, 126, 133, 133, 140, 140, 148, 148, 149, 149, 155, 155, 162, 162, 165, 165, 170, 170, 176, 176, 182, 182, 184, 184, 186, 186, 194, 194, 206, 206, 209, 209, 218, 218, 227, 227, 231, 231, 235, 235, 241, 241, 248, 248, 252, 252, 257, 257, 265, 265, 271, 271, 278, 278, 282, 282, 287, 287, 293, 293, 297, 297, 305, 305, 317, 317, 325, 325, 328, 328, 332, 332, 337, 337, 343, 343, 355, 355, 358, 358, 361, 361, 366, 366, 370, 370, 382, 382, 383, 383, 391, 391, 397, 397, 400, 400, 410, 410, 414, 414, 422, 422, 425, 425, 434, 434, 444, 444, 450, 450, 459, 459, 470, 470, 480, 480, 487, 487, 496, 496, 512, 512, 517, 517, 536, 536, 548, 548, 571, 571, 581, 581, 583, 583, 703, 703, 709, 709, 741, 741, 754, 754, 760, 760, 772, 772, 785, 785, 808, 808, 813, 813, 821, 821, 850, 850, 881, 881, 909, 909, 910, 910], "q = (0, 1/2, 0)": [59, 59, 65, 65, 86, 86, 99, 99, 105, 105, 107, 107, 115, 115, 120, 120, 121, 121, 124, 124, 141, 141, 143, 143, 146, 146, 152, 152, 153, 153, 162, 162, 165, 165, 170, 170, 175, 175, 181, 181, 185, 185, 195, 195, 199, 199, 203, 203, 207, 207, 217, 217, 225, 225, 232, 232, 237, 237, 240, 240, 245, 245, 250, 250, 257, 257, 265, 265, 270, 270, 276, 276, 278, 278, 282, 282, 300, 300, 303, 303, 308, 308, 314, 314, 322, 322, 323, 323, 336, 336, 338, 338, 347, 347, 353, 353, 358, 358, 364, 364, 365, 365, 371, 371, 377, 377, 383, 383, 390, 390, 395, 395, 400, 400, 408, 408, 415, 415, 420, 420, 427, 427, 437, 437, 440, 440, 449, 449, 459, 459, 470, 470, 482, 482, 490, 490, 503, 503, 507, 507, 525, 525, 539, 539, 542, 542, 565, 565, 578, 578, 583, 583, 704, 704, 708, 708, 739, 739, 756, 756, 772, 772, 776, 776, 779, 779, 804, 804, 811, 811, 825, 825, 841, 841, 885, 885, 909, 909, 910, 910], "q = (0, 1/2, 1/2)": [66, 66, 75, 75, 85, 85, 94, 94, 99, 99, 111, 111, 113, 113, 117, 117, 124, 124, 132, 132, 136, 136, 145, 145, 150, 150, 154, 154, 159, 159, 162, 162, 163, 163, 170, 170, 174, 174, 182, 182, 186, 186, 189, 189, 190, 190, 199, 199, 212, 212, 213, 213, 223, 223, 223, 223, 233, 233, 237, 237, 252, 252, 252, 252, 262, 262, 269, 269, 273, 273, 279, 279, 284, 284, 288, 288, 292, 292, 294, 294, 308, 308, 313, 313, 317, 317, 332, 332, 333, 333, 343, 343, 345, 345, 350, 350, 357, 357, 364, 364, 369, 369, 371, 371, 376, 376, 384, 384, 390, 390, 393, 393, 401, 401, 408, 408, 418, 418, 419, 419, 425, 425, 437, 437, 441, 441, 442, 442, 464, 464, 472, 472, 487, 487, 493, 493, 497, 497, 501, 501, 521, 521, 531, 531, 556, 556, 564, 564, 579, 579, 581, 581, 704, 704, 707, 707, 744, 744, 754, 754, 773, 773, 775, 775, 783, 783, 804, 804, 812, 812, 813, 813, 846, 846, 887, 887, 910, 910, 910, 910], "q = (1/2, 0, 0)": [82, 86, 86, 91, 95, 96, 100, 104, 106, 110, 111, 112, 113, 118, 119, 120, 125, 125, 126, 130, 135, 139, 142, 146, 146, 148, 151, 151, 152, 159, 163, 165, 166, 171, 173, 173, 174, 178, 183, 183, 186, 193, 196, 198, 199, 199, 205, 205, 205, 209, 213, 218, 221, 223, 223, 225, 226, 230, 236, 237, 239, 241, 245, 247, 248, 252, 255, 258, 259, 267, 269, 275, 283, 284, 285, 286, 292, 296, 298, 300, 306, 307, 312, 313, 315, 316, 322, 328, 332, 333, 334, 342, 343, 351, 352, 352, 357, 358, 360, 362, 362, 367, 371, 371, 372, 378, 382, 386, 387, 393, 394, 404, 406, 408, 412, 414, 418, 419, 425, 427, 434, 445, 445, 445, 451, 455, 456, 465, 466, 468, 475, 483, 486, 487, 493, 495, 496, 505, 512, 516, 516, 520, 523, 525, 540, 552, 553, 563, 564, 567, 570, 577, 711, 713, 715, 720, 739, 740, 751, 753, 760, 767, 770, 772, 798, 799, 804, 804, 810, 811, 814, 820, 832, 841, 845, 858, 915, 918, 918, 924], "q = (1/2, 0, 1/2)": [86, 86, 91, 91, 93, 93, 103, 103, 105, 105, 112, 112, 116, 116, 121, 121, 126, 126, 132, 132, 137, 137, 143, 143, 145, 145, 148, 148, 154, 154, 163, 163, 168, 168, 173, 173, 181, 181, 183, 183, 186, 186, 194, 194, 200, 200, 205, 205, 207, 207, 215, 215, 219, 219, 224, 224, 229, 229, 232, 232, 239, 239, 247, 247, 248, 248, 259, 259, 266, 266, 269, 269, 282, 282, 294, 294, 297, 297, 301, 301, 302, 302, 313, 313, 318, 318, 326, 326, 332, 332, 337, 337, 345, 345, 352, 352, 356, 356, 359, 359, 365, 365, 378, 378, 380, 380, 385, 385, 388, 388, 395, 395, 405, 405, 414, 414, 423, 423, 430, 430, 437, 437, 442, 442, 450, 450, 454, 454, 461, 461, 481, 481, 491, 491, 498, 498, 500, 500, 512, 512, 515, 515, 523, 523, 548, 548, 561, 561, 562, 562, 575, 575, 710, 710, 720, 720, 745, 745, 760, 760, 762, 762, 770, 770, 787, 787, 802, 802, 806, 806, 823, 823, 836, 836, 853, 853, 916, 916, 922, 922], "q = (1/2, 1/2, 1/2)": [89, 89, 90, 90, 94, 94, 97, 97, 104, 104, 108, 108, 112, 112, 112, 112, 124, 124, 126, 126, 140, 140, 140, 140, 144, 144, 156, 156, 164, 164, 167, 167, 179, 179, 180, 180, 180, 180, 188, 188, 191, 191, 192, 192, 198, 198, 199, 199, 204, 204, 218, 218, 219, 219, 224, 224, 232, 232, 233, 233, 242, 242, 242, 242, 249, 249, 254, 254, 265, 265, 269, 269, 283, 283, 288, 288, 295, 295, 299, 299, 307, 307, 310, 310, 313, 313, 322, 322, 333, 333, 342, 342, 349, 349, 355, 355, 359, 359, 360, 360, 369, 369, 372, 372, 379, 379, 382, 382, 391, 391, 394, 394, 401, 401, 412, 412, 423, 423, 423, 423, 436, 436, 437, 437, 459, 459, 460, 460, 472, 472, 473, 473, 487, 487, 492, 492, 504, 504, 511, 511, 521, 521, 523, 523, 549, 549, 555, 555, 563, 563, 572, 572, 709, 709, 714, 714, 751, 751, 751, 751, 773, 773, 774, 774, 790, 790, 801, 801, 805, 805, 809, 809, 848, 848, 851, 851, 916, 916, 920, 920], "q = (1/2, 1/2, 0)": [89, 89, 92, 92, 94, 94, 95, 95, 100, 100, 106, 106, 111, 111, 117, 117, 122, 122, 126, 126, 134, 134, 145, 145, 154, 154, 157, 157, 158, 158, 166, 166, 174, 174, 175, 175, 182, 182, 187, 187, 190, 190, 193, 193, 196, 196, 205, 205, 214, 214, 218, 218, 223, 223, 224, 224, 232, 232, 236, 236, 240, 240, 241, 241, 248, 248, 250, 250, 263, 263, 268, 268, 280, 280, 286, 286, 294, 294, 302, 302, 304, 304, 309, 309, 321, 321, 322, 322, 332, 332, 345, 345, 349, 349, 353, 353, 355, 355, 360, 360, 362, 362, 368, 368, 378, 378, 385, 385, 388, 388, 400, 400, 404, 404, 412, 412, 418, 418, 428, 428, 434, 434, 446, 446, 452, 452, 462, 462, 476, 476, 482, 482, 487, 487, 489, 489, 498, 498, 506, 506, 521, 521, 526, 526, 546, 546, 558, 558, 564, 564, 573, 573, 710, 710, 712, 712, 741, 741, 758, 758, 773, 773, 777, 777, 788, 788, 793, 793, 808, 808, 824, 824, 838, 838, 855, 855, 916, 916, 920, 920]}, "dispersion_cm-1": {"(ζ, 0, 0)": {"ζ = 0": [0, 0, 0, 87, 89, 95, 97, 99, 105, 108, 110, 114, 115, 117, 119, 122, 126, "…", 882, 909, 910, 910, 925], "ζ = 1/4*": [45, 50, 83, 83, 94, 97, 99, 104, 106, 107, 108, 113, 116, 119, 121, "…", 872, 912, 914, 915, 925], "ζ = 1/2": [82, 86, 87, 91, 95, 96, 100, 104, 106, 110, 111, 112, 113, 118, 119, "…", 858, 915, 918, 919, 924]}, "(0, ζ, 0)": {"ζ = 0": [0, 0, 0, 87, 89, 95, 97, 99, 105, 108, 110, 114, 115, 118, 119, 122, 125, "…", 898, 909, 909, 910, 911], "ζ = 1/4*": [31, 34, 56, 80, 86, 89, 93, 101, 105, 106, 107, 110, 115, 117, 119, "…", 895, 909, 909, 910, 911], "ζ = 1/2": [59, 59, 65, 65, 86, 86, 99, 99, 105, 105, 107, 107, 115, 115, 120, 120, 121, 121, 124, 124, 141, 141, 143, 143, 146, 146, 152, 152, 153, 153, "…", 825, 825, 841, 841, 885, 885, 909, 909, 910, 910]}, "(0, 0, ζ)": {"ζ = 0": [0, 0, 0, 87, 89, 95, 97, 99, 105, 108, 111, 114, 115, 117, 119, 122, 126, "…", 879, 882, 909, 909, 910, 910], "ζ = 1/4*": [31, 31, 51, 80, 84, 86, 98, 104, 104, 109, 110, 112, 114, 116, 117, "…", 880, 882, 909, 909, 910, 910], "ζ = 1/2": [58, 58, 60, 60, 81, 81, 104, 104, 106, 106, 112, 112, 117, 117, 122, 122, 122, 122, 126, 126, 133, 133, 139, 139, 148, 148, 149, 149, 155, 155, "…", 821, 821, 850, 850, 881, 881, 909, 909, 910, 910]}}, "density_of_states": {"bin_width_cm-1": 50, "percent_of_modes": [0, 4, 11, 11, 10, 8, 9, 10, 8, 6, 5, 4, 0, 0, 4, 4, 4, 1, 2]}, "mean_frequency_cm-1": 378, "mean_frequency_by_element_cm-1": {"Y": 185, "Al": 497, "O": 437}, "debye_temperature_of_the_mean_frequency_K": 724, "widest_gap_cm-1": 116, "branch_groups": [{"branches": 152, "range_cm-1": [0, 584], "kinetic_energy_percent": {"O": 58, "Y": 31, "Al": 11}}, {"branches": 24, "range_cm-1": [700, 898], "kinetic_energy_percent": {"O": 71, "Al": 29}}, {"branches": 4, "range_cm-1": [909, 926], "kinetic_energy_percent": {"O": 85, "Al": 15}}], "zero_point_energy_meV_per_atom": 70.2, "vibrational_free_energy_meV_per_atom": {"50 K": 70, "100 K": 69, "200 K": 61, "298 K": 45, "600 K": -37, "1000 K": -202}, "vibrational_entropy_J_per_K_mol_atoms": {"50 K": 0.9, "100 K": 4.1, "200 K": 11.7, "298 K": 18.4, "600 K": 33.2, "1000 K": 45.2}, "isochoric_heat_capacity_J_per_K_mol_atoms": {"50 K": 2.4, "100 K": 7.4, "200 K": 14.8, "298 K": 18.7, "600 K": 22.9, "1000 K": 24.2}, "isochoric_specific_heat_at_298_K_J_per_g_K": 0.506, "mean_on_site_force_constant_N_per_m": {"Y": 224, "Al": 482, "O": 221}, "rms_displacement_along_one_axis_at_298_K_Å": {"Y": 0.067, "Al": 0.063, "O": 0.082}, "rms_displacement_along_one_axis_at_0_K_Å": {"Y": 0.035, "Al": 0.042, "O": 0.056}, "rms_displacement_by_axis_at_298_K_Å": {"Y": {"a": 0.063, "b": 0.066, "c": 0.072}, "Al": {"a": 0.064, "b": 0.063, "c": 0.063}, "O": {"a": 0.079, "b": 0.08, "c": 0.086}}}, "ground_state": {"method": "r²SCAN", "program": "dft", "energy_above_hull_meV_per_atom": 22, "magnetic_order": "none"}, "notes_on_the_results": {"notes": ["The zone's boundary is listed only where a wave doubles the cell. The softest mode there has 69% of its kinetic energy on Y and 23% on O."]}, "run_times": {"this_property": ["r²SCAN single point, 409 runs: from 25 s (60 atoms, 16 k-points) to 1.9 min (120 atoms, 2×2×2 k-mesh) on 16 vCPUs, summing to 6.5 h.", "r²SCAN DFPT permittivity and Born charges with their ground state (60 atoms, 12 k-points, further k-points of its own for the field's response): 59 s on 16 vCPUs (AMD EPYC).", "phonopy, phonon spectrum and thermal properties from given force constants (60 atoms): 26 s on 4 vCPUs (AMD EPYC).", "phonopy, phonon density of states from given force constants (60 atoms): 9 s on 4 vCPUs (AMD EPYC).", "phonopy, phonon dispersion from given force constants (60 atoms): 4 s on 4 vCPUs (AMD EPYC).", "Together these used 105 vCPU-hours."]}}